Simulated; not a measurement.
{"formula": "Ca2YAg2Al7", "space_group": "R-3m", "property": "Bader charges", "method": {"name": "r²SCAN, with Bader's analysis of the density", "program": "our DFT code", "known_error": "In our tests on over 100 crystals, our DFT code's and VASP's mean charges of an element differed by 0.01 e in the median, and by about 0.3 e at most, in perchlorates, where our DFT code's match a calculation with all the electrons."}, "notes": ["Sites are numbered by element in the order of the structure's list, and are given only where an element's atoms differ by 0.05 e or more.", "A Bader charge is not an oxidation state: in a salt it's usually smaller, and in an alloy it also counts how the atoms share the space.", "Our own script averages the atoms' charges, and gives any maximum of the density on a bond between two like atoms of a non-metal or metalloid to those atoms.", "Electrons between the atoms, as in an electride, count as an atom's unless the density has a maximum there."], "structure": {"cell": {"a": 5.566, "c": 26.633}, "sites": [["Ca", "6c", 0, 0, 0.1429], ["Y", "3a", 0, 0, 0], ["Ag", "6c", 0, 0, 0.3355], ["Al", "3b", 0, 0, 0.5], ["Al", "18h", 0.1639, 0.8361, 0.2516]], "relaxed_in": "r²SCAN", "starting_structure": "a calculated one from the Open Quantum Materials Database"}, "values": {"mean_charges_e": {"Ca": 1.26, "Y": 1.67, "Ag": -1.56, "Al": -0.15}, "charges_of_unlike_sites_e": {"Al1": -0.32, "Al2": -0.12}, "mean_basin_volumes_Å3": {"Ca": 14.2, "Y": 17.6, "Ag": 25.1, "Al": 20.3}}, "ground_state": {"method": "r²SCAN", "program": "our DFT code", "energy_above_hull_meV_per_atom": 38, "magnetic_order": "none"}, "run_times": {"this_property": ["Our DFT code, r²SCAN single point with Bader charges (12 atoms, 392 k-points): 21 s on 4 vCPUs (AMD EPYC)."]}}